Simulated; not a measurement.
{"formula": "Zr3BBi", "space_group": "Cmcm", "property": "relaxed structure and formation energy", "method": {"name": "r²SCAN", "program": "our DFT code", "known_error": "On compounds other than oxides and halides in our tests, it missed measured formation enthalpies by 0.06 eV per atom and volumes by 1.6% on average. Its competing phases and elements may have used any of our builds. Put on one zero, their energies agreed within 0.13 meV per atom in nine of ten, but about one magnetic run in fifty ended in another state."}, "notes": ["A learned potential took the relaxation's first steps, and DFT finished it. No distortion of lower symmetry was looked for, except any that an order of spins or orbitals brings, so the crystal may be unstable against one.", "The values with spin–orbit coupling rest on a further run, with no atom moved. All the others leave it out. In our tests on six compounds, our DFT code and VASP differed by 0.01 eV per atom on average in the coupling's effect on the formation energy.", "The hull is built from a list of measured and predicted phases of these elements, in the same method. Most of those were relaxed by a learned potential and then loosely by DFT, which in a few left the potential's cell as it was.", "In our tests the cohesive energies of 22 transition metals missed by 0.4 eV per atom on average, and a compound carries its elements' errors in proportion.", "Without spin–orbit coupling, which lowers free atoms of Tl, Pb, Bi and Po, the cohesive energy is too high.", "The states at the Fermi level are averaged over about 0.1 eV.", "A label such as Zr1 counts that element's sites, in the structure's order.", "The formation energy is relative to ω-Zr (lower in r²SCAN than its usual form), α-rhombohedral B and rhombohedral Bi.", "Our list of phases has no other structure of this formula, so none was compared."], "values": {"formation_energy_eV_per_atom": -0.601, "energy_above_hull_meV_per_atom": 0, "cohesive_energy_eV_per_atom": 5.71, "band_gap_eV": 0.0, "states_at_fermi_level_per_eV_per_atom": 0.49, "unenhanced_sommerfeld_coefficient_mJ_per_K2_per_mol_of_atoms": 1.16, "density_g_per_cm3": 8.08, "volume_Å3_per_atom": 20.29, "magnetic_order": "none", "formation_energy_with_spin_orbit_eV_per_atom": -0.586, "band_gap_with_spin_orbit_eV": 0.0, "states_at_fermi_level_with_spin_orbit_per_eV_per_atom": 0.49, "dimensions_of_bonding": 3, "is_polar": false, "nearest_neighbours_Å": {"Zr–B": 2.4, "Zr–Bi": 3.03}, "neighbours": {"Zr1": "2 B at 2.40 Å (156° apart), 3 Bi (2 at 3.05 and 1 at 3.42 Å) and 10 Zr (4 at 3.34, 4 at 3.46 and 2 at 3.70 Å)", "Zr2": "2 B at 2.41 Å (100° apart), 3 Bi (2 at 3.03 and 1 at 3.11 Å) and 9 Zr at 3.10 to 3.70 Å", "B": "6 Zr (2 at 2.40 and 4 at 2.41 Å) [BZr₆ octahedron, angles 80 to 100°]", "Bi": "9 Zr at 3.03 to 3.42 Å"}, "shortest_distances_of_other_pairs_Å": {"Bi–Bi": 3.7}, "lowest_mixture_of_other_formulas": [{"formula": "Zr6BBi2", "space_group": "P-62m", "share_of_atoms": 0.72, "formation_energy_eV_per_atom": -0.482, "structure_is_by_analogy": true}, {"formula": "ZrB2", "space_group": "P6/mmm", "share_of_atoms": 0.16, "formation_energy_eV_per_atom": -1.063, "structure_is_from": "the Materials Project"}, {"formula": "Zr5BBi3", "space_group": "P6_3/mcm", "share_of_atoms": 0.12, "formation_energy_eV_per_atom": -0.591, "structure_is_from": "Alexandria"}], "energy_above_that_mixture_meV_per_atom": -12}, "structure": {"cell": {"a": 3.704, "b": 11.691, "c": 9.368}, "sites": [["Zr", "4c", 0, 0.0434, 0.25], ["Zr", "8f", 0, 0.3724, 0.0443], ["B", "4a", 0, 0, 0], ["Bi", "4c", 0, 0.7508, 0.25]], "relaxed_in": "r²SCAN", "before_relaxation": {"source": "a guess, made by putting other elements into another crystal's structure, and relaxing or resizing it with learned potentials", "space_group": "Cmcm", "cell": {"a": 3.657, "b": 12.092, "c": 9.3}, "sites": [["Zr", "4c", 0, 0.0427, 0.25], ["Zr", "8f", 0, 0.3768, 0.0465], ["B", "4a", 0, 0, 0], ["Bi", "4c", 0, 0.7477, 0.25]]}}, "notes_on_the_results": {"notes": ["The relaxed crystal is itself among the listed phases, one built by analogy with a form of Zr₃CBi.", "No lower state came from starting with parallel spins."]}, "run_times": {"relaxation_and_ground_state": ["The learned potential PET-MAD, first guess at the structure, which DFT may not use (10 atoms): 12 s on 4 vCPUs (AMD EPYC).", "Our DFT code, r²SCAN single point, 5 runs (10 atoms): from 8 s (160 k-points, light settings) to 42 s (432 k-points) on 4 vCPUs (AMD EPYC), summing to 1.9 min.", "Our DFT code, r²SCAN relaxation, 2 runs (10 atoms): 12 s (180 k-points, 7 steps) and 16 s (432 k-points, 5 steps) on 16 vCPUs (AMD EPYC).", "Our DFT code, r²SCAN single point with band energies (10 atoms, 288 k-points, bands at 187 k-points): 10 s on 16 vCPUs (AMD EPYC).", "Our DFT code, r²SCAN single point with density of states (10 atoms, 96 k-points, 768-point k-mesh for the density of states): 11 s on 16 vCPUs (AMD EPYC).", "Our DFT code, r²SCAN+SOC single point with density of states (10 atoms, 96 k-points, 768-point k-mesh for the density of states): 24 s on 16 vCPUs (AMD EPYC).", "Together these used 28 vCPU-minutes."]}}